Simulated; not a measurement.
{"step": "CH3C(O)2CHC(CH3)O* → acac* + O*", "abbreviations": {"acac": "acetylacetonate, C5H7O2"}, "face": "Ir(111)", "about": "Part of a network of reactions for the thermal atomic layer deposition of Ir on itself. The slab was cut from the crystal at rev-vdW-DF2's lattice (a = 3.859 Å), and is 11.1 Å thick, with its lowest 67% of atoms held. In rev-vdW-DF2's tests of this slab with Cl, CO and an adatom, a finer k-mesh than the energies' moved an energy of adsorption by up to 0.02 eV (1.0%), a wider cell (where the site was the same) by 0.05 eV (2.3%), and more held layers by 0.06 eV (2.9%), where the percentages are of those energies' mean size.", "method": "Plane-wave PAW DFT in our DFT code. rev-vdW-DF2 made the structures and vibrations, from starts that learned potentials proposed, and r²SCAN+rVV10, optB88-vdW and RPBE are single points on those structures. optB88-vdW is close kin to rev-vdW-DF2, so their agreement shows little, and RPBE has no dispersion, so it binds large fragments too weakly. A star marks what is adsorbed. Each fragment is alone in its cell on a clean face, where a film that grows is crowded and rough. Energies are electronic, with no zero-point energy unless they say so. The slab is Ir96, with its lowest 64 atoms held, in a cell of 1.03 nm² by 30 Å, with a dipole correction. Its k-mesh is 2×2 shifted for structures and 3×3 shifted for energies, which are extrapolated from a Gaussian smearing of 0.2 eV. Each energy had a search for lower electronic states. rev-vdW-DF2's also tested for a magnet, and the other methods have spin only where it found one. Wavenumbers are with the slab held still, so by the reduced mass the stretch of a bond to one of its atoms is too low, by up to about half where that atom is much the lighter. Reactants and products are each at their lowest found, and apart, from runs that aren't among those timed here. Atoms count as bonded within 1.22 times the sum of their covalent radii plus 0.1 Å, and hollows of different stacking aren't told apart.", "search": "The learned potential PET-MAD began 18 scans and 40 guesses with the bonds half made, and refined the lowest, which it also tried at 24 other places. Another learned potential climbed from 32 copies of the lowest tops. DFT tried 3 of the lowest paths, and a lower one may exist. Moves between sites and conformers are taken to be faster than the step. One calculator jumped between all these structures, which is the likely cause of any warning on its trajectory's energy.", "known_errors": ["Against 15 barriers of small molecules on Ru, Rh, Ir and NiAl, derived from measurements (three are those of functionals that match molecular beams, one of them RPBE), the mean absolute error was 0.41 eV (46% of the mean size) in rev-vdW-DF2, 0.50 (55%) in r²SCAN+rVV10, 0.35 (39%) in optB88-vdW and 0.16 (18%) in RPBE. On average rev-vdW-DF2 put the 7 from the gas 0.56 eV (77%) too low, the 5 splittings on the surface 0.29 eV (31%) too low and the 3 recombinations 0.28 eV (22%) too high. In rev-vdW-DF2, 29 differences between them of over 0.2 eV (0.87 on average) were 58% off, and 86% had the right sign. So rev-vdW-DF2 missed our pass mark (0.2 eV and 25%, with differences under 50% off and 85% right in sign). RPBE met it. Trends between faces are barely tested. No measured case had a halogen, a precursor or a large ligand, or was on Mo or a silicide.", "A random 162 steps were searched again on PET-MAD alone, about three times as hard and from another seed. In rev-vdW-DF2 its top was over 0.1 eV lower (about 14% of a typical barrier) in 24, and that much higher in 11. Only 10 of the lower ones were converged saddles that lead to the products, and those were at most 0.5 eV lower.", "As a test of the program alone, VASP made r²SCAN+rVV10 single points on the same structures for 1099 steps of smaller fragments without spin. Its barriers differed from our DFT code's by a mean 0.004 eV (0.6% of their mean size), and by at most 0.03."], "outcome": "The top is a saddle that was converged on DFT's forces, with a negative curvature along its mode. DFT relaxations from its two sides gave the structures before and after it. Those could stop at 0.05 eV/Å, so either may be a shelf and no true minimum.", "top_above_the_reactants_eV": {"rev-vdW-DF2": 0.76, "r²SCAN+rVV10": 0.83, "optB88-vdW": 0.82, "RPBE": 1.06, "range": "0.30 eV, 35% of their mean size (0.07 eV without RPBE)"}, "reaction_energy_eV": {"rev-vdW-DF2": -0.17, "r²SCAN+rVV10": -0.15, "optB88-vdW": -0.14, "RPBE": -0.05, "range": "0.12 eV, 94% of their mean size (0.03 eV without RPBE)", "signs": "agree"}, "rates": {"about": "By transition-state theory, at kT/h over the highest in free energy of the top and the two sides, with no tunnelling, diffusion or count of equivalent paths. Where two fragments meet, a constant is per site, and is to be multiplied by both coverages. The adsorbate's atoms vibrate harmonically on a rigid slab, with imaginary modes and those under 50 cm⁻¹ raised to that, which understates the entropy of what is loosely bound.", "°C": [200, 300, 400], "forward": {"rev-vdW-DF2_zero_point_change_to_the_top_eV": -0.05, "rev-vdW-DF2_prefactor_over_the_top_at_300_°C_per_s": "2.5e+12", "log10_rate_constant_per_s": {"rev-vdW-DF2": [4.8, 6.2, 7.1], "r²SCAN+rVV10": [4.1, 5.6, 6.7], "optB88-vdW": [4.2, 5.7, 6.7], "RPBE": [1.6, 3.6, 4.9], "range": [3.2, 2.6, 2.2], "range_without_RPBE": [0.7, 0.6, 0.4]}}, "backward": {"rev-vdW-DF2_zero_point_change_to_the_top_eV": -0.01, "rev-vdW-DF2_prefactor_over_the_top_at_300_°C_per_s": "1.4e+12", "log10_rate_constant_per_s": {"rev-vdW-DF2": [2.4, 4.1, 5.3], "r²SCAN+rVV10": [1.9, 3.7, 4.9], "optB88-vdW": [2.0, 3.8, 5.1], "RPBE": [0.4, 2.4, 3.9], "range": [2.0, 1.7, 1.4], "range_without_RPBE": [0.5, 0.4, 0.4]}}}, "in_rev-vdW-DF2": {"apart": {"CH3C(O)2CHC(CH3)O*": "O to 1 Ir (×3); C to 1 Ir", "acac*": "O to 1 Ir (×2); C to 1 Ir (×2)", "O*": "O to 3 Ir"}, "along_the_path": {"before": {"eV_against_the_top_on_the_structures_mesh": -0.02, "parting_C9–O15_Å": 1.57, "bonded": "C to 1 Ir (×2); O to 1 Ir (×2); O to 2 Ir"}, "top": {"eV_against_the_top_on_the_structures_mesh": 0.0, "parting_C9–O15_Å": 1.75, "bonded": "C to 1 Ir (×2); O to 1 Ir (×2); O to 2 Ir"}, "after": {"eV_against_the_top_on_the_structures_mesh": -0.7, "parting_C9–O15_Å": 2.76, "bonded": "C to 1 Ir (×2); O to 1 Ir (×2); O to 3 Ir"}}, "at_the_top": {"bonds_to_the_slab_Å": {"C5–Ir(s)": [2.11], "O6–Ir(s)": [2.12], "C7–Ir(s)": [2.12], "O14–Ir(s)": [2.06], "O15–Ir(s)": [2.04, 2.11]}, "own_bonds_Å": {"C1–C5": 1.51, "C5–O6": 1.42, "C5–C7": 1.51, "C7–C9": 1.53, "C9–C10": 1.51, "C9–O14": 1.31, "C9–O15": 1.75}, "bader_charge_e": -1.28, "bader_charges_e": {"C1": 0.02, "C5": 0.38, "O6": -0.89, "C7": -0.09, "C9": 0.87, "C10": 0.03, "O14": -1.04, "O15": -0.77}, "work_function_eV": {"clean": 5.75, "with_it": 4.86}, "d_band_centre_of_the_bonded_atoms_when_clean_eV": -2.13, "largest_move_of_a_slab_atom_Å": 0.19, "wavenumbers_cm-1": "255i 116 145 152 174 200 220 231 254 267 334 343 373 400 467 520 543 572 603 642 778 842 917 950 975 998 1022 1075 1141 1159 1242 1305 1340 1346 1416 1417 1422 1426 2913 2952 2956 2989 3025 3027 3052", "structure_Å": "C1 0.00 0.00 3.06; H2 0.81 0.71 2.84; H3 0.20 -0.48 4.03; H4 -0.95 0.55 3.11; C5 -0.07 -1.06 1.98; O6 1.20 -1.68 1.79; C7 -1.13 -2.12 2.10; H8 -0.76 -3.00 2.65; C9 -2.55 -1.76 2.54; C10 -2.94 -2.06 3.96; H11 -2.64 -3.08 4.24; H12 -4.03 -1.96 4.07; H13 -2.45 -1.35 4.64; O14 -3.09 -0.65 2.08; O15 -3.22 -3.08 1.63; Ir(s) -0.39 -0.39 0.01; Ir(s) 1.04 -2.84 0.03; Ir(s) -1.70 -2.83 0.18; Ir(s) -3.12 -0.38 0.04; Ir(s) -4.50 -2.79 0.06"}}, "run_times": ["a search for a fragment's poses with the learned potential PET-MAD (111 atoms): 418 s on 16 vCPUs (AMD EPYC).", "a search for a step's saddles with the learned potential PET-MAD (111 atoms): 943 s on 16 vCPUs (AMD EPYC).", "rev-vdW-DF2 search for a saddle and its ends in our DFT code, with the learned potential PET-MAD choosing the steps (111 atoms): 932 s on 16 vCPUs (AMD EPYC).", "rev-vdW-DF2 relaxation of a slab in our DFT code (96 atoms): 58 s on 16 vCPUs (AMD EPYC).", "rev-vdW-DF2 single point on a slab in our DFT code, with a search for lower electronic states, 3 runs (96 to 111 atoms): 37 to 456 s each on 16 vCPUs (AMD EPYC).", "r²SCAN+rVV10 single point on a slab in our DFT code, with a search for lower electronic states, 2 runs (96 to 111 atoms): 260 to 276 s each on 16 vCPUs (AMD EPYC).", "optB88-vdW single point on a slab in our DFT code, with a search for lower electronic states, 2 runs (96 to 111 atoms): 70 to 86 s each on 16 vCPUs (AMD EPYC).", "RPBE single point on a slab in our DFT code, with a search for lower electronic states, 2 runs (96 to 111 atoms): 52 to 65 s each on 16 vCPUs (AMD EPYC).", "searches for saddles and their ends with a learned potential, and not DFT (111 atoms): 24 s on one shared H100.", "rev-vdW-DF2 force constants of an adsorbate by finite differences in our DFT code, 3 runs (111 atoms): 711 to 876 s each on 16 vCPUs (AMD EPYC)."]}